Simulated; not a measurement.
{"formula": "Mg2MnF6", "space_group": "P4_2/mnm", "property": "Bader charges", "method": {"name": "r²SCAN+U (U = 1.7 eV on Mn), with Bader's analysis of the density", "program": "our DFT code", "known_error": "In our tests on over 100 crystals, our DFT code's and VASP's mean charges of an element differed by 0.01 e in the median, and by about 0.3 e at most, in perchlorates, where our DFT code's match a calculation with all the electrons."}, "notes": ["A Bader charge is not an oxidation state: in a salt it's usually smaller, and in an alloy it also counts how the atoms share the space.", "Our own script averages the atoms' charges, and gives any maximum of the density on a bond between two like atoms of a non-metal or metalloid to those atoms.", "The remaining notes are on the crystal's structure and ground state.", "In our tests on five chlorides and bromides, the gap in r²SCAN with a U was up to 1.5 eV too narrow. We have tested no fluoride, whose gap may be several eV too narrow.", "r²SCAN+U can choose the wrong magnetic order, or give one to a crystal that really has none."], "caution": "The crystal's structure or ground state is in some doubt; see the notes after the results.", "structure": {"cell": {"a": 4.717, "c": 9.39}, "sites": [["Mg", "4e", 0, 0, 0.3328], ["Mn", "2a", 0, 0, 0], ["F", "4f", 0.3135, 0.3135, 0], ["F", "8j", 0.2979, 0.2979, 0.3244]], "relaxed_in": "r²SCAN+U (U = 1.7 eV on Mn)", "starting_structure": "a guess, made by putting other elements into a known structure and scaling its cell"}, "values": {"mean_charges_e": {"Mg": 1.8, "Mn": 1.66, "F": -0.88}, "mean_basin_volumes_Å3": {"Mg": 4.5, "Mn": 9.9, "F": 14.2}}, "ground_state": {"method": "r²SCAN+U", "program": "our DFT code", "energy_above_hull_meV_per_atom": 7, "magnetic_order": "ferromagnetic", "kind_of_order_is_decided_in_this_method": false}, "notes_on_the_results": {"notes": ["The remaining notes are on the crystal's structure and ground state.", "The magnetic order is undecided, since the lowest states are too close to rank with confidence.", "The gap depends on the order: in r²SCAN+U and on the same k-points, another state, with opposed spins and no net moment, has a gap that is 0.37 eV wider."]}, "run_times": {"this_property": ["Our DFT code, r²SCAN+U single point with Bader charges (18 atoms, 192 k-points, spin-polarised): 43 s on 4 vCPUs (AMD EPYC)."]}}